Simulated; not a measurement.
{"what": "Decomposition of WOI2 in the gas", "formula": "WOI2", "about": "The first step by which one uncharged molecule falls into two, in the gas, which competes with atomic layer deposition. Routes of several steps, chains of radicals, reactions between molecules and those on surfaces weren't searched, and any of them can be far faster. The molecule is a precursor, a co-reactant or a possible by-product of a cycle that deposits a conductor, and may never have been made. Formulas show which atoms are joined, and no multiple bonds.", "method": {"program": "The DFT code, in Gaussian basis sets, with all electrons and scalar relativity (X2C), but for the values that are marked as in plane waves.", "search": "The learned potential OrbMol-v2 searched each species' shapes, conformers and spins. It also ranked the breaking of every bond outside a ring, and the usual eliminations, in which an atom or group moves through a ring of up to six to another that then leaves. It sought the saddles of up to six with low products. DFT followed the loss of each ligand from a metal, and what the potential found likeliest of the rest. Retro-ene steps, those that break two bonds of a ring, and most within one alkyl group weren't searched.", "structures": "The lowest few forms of each low spin, and the saddles, were relaxed in PBE0-D3(BJ), which also gave the harmonic vibrations. That used x2c-TZVPPall on C and H, and the energies' basis on other atoms.", "energies": "Single points on those structures, each with a search for lower electronic states, in x2c-TZVPPall (quadruple zeta from K on) with added diffuse functions, and with no counterpoise correction. Open shells are unrestricted, and so is a singlet where that lowers it. Each species has the spin that is lowest in ωB97M-V, which is the main method, and a saddle has the molecule's. ωB97M(2) is a double hybrid, which can fail badly for a partly filled d shell.", "CCSD(T)": "On restricted Hartree–Fock orbitals, in x2c-TZVPPall, plus MP2's change on going to x2c-QZVPPall with added diffuse functions. Hf to Hg instead have cc-pwCVTZ-PP and cc-pwCVQZ-PP, with core potentials. The valence is correlated, with any shells just under it. It isn't extrapolated to a complete basis.", "plane_waves": "Four functionals that are used on metals' surfaces are shown for comparison, and enter no rate. They are PAW single points on the same structures and spins, with 10 Å or more between periodic images, and cutoffs centred on 510 or 570 eV. RPBE has no dispersion, and optB88-vdW is close kin to rev-vdW-DF2, so their agreement shows little.", "thermal_terms": "An ideal gas of rigid rotors with unscaled harmonic vibrations, in one conformer. The entropy of modes under about 100 cm⁻¹ is damped by Grimme's formula. All the methods share these terms, and the spin–orbit shift.", "charges_and_bond_orders": "Intrinsic charges come from the DFT code's own form of intrinsic atomic orbitals, and bond orders are Wiberg–Mayer indices in similar orbitals.", "rates": "A channel with a saddle has transition-state theory's rate, with no tunnelling. One without is a rough ceiling, as no path was calculated: the equilibrium constant, times the rate at which its products would rejoin at every collision of hard spheres 5 Å across. That ceiling and kT/h cap every channel. A barrier to rejoining, a change of spin or the need to line up can make the real rate lower by powers of ten. Each is then slowed to 100 Pa of N2 by Lindemann and Hinshelwood's formula, with strong collisions and harmonic states. They're forward rates alone, and an error of 10 kJ/mol changes one 8-fold at 300 °C. The shared entropies' error can be tenfold too, and isn't in the spread."}, "check_against_measurements": "On 30 measured transition metals' bond enthalpies (nearly all to F, Cl or methyl, and none of them to Zr or Hf), ωB97M-V is off by a mean of 18 kJ/mol (4.8%), and passes the marks that were set beforehand. Those had too few cases like this molecule's fastest channel to check it. Against 5 measured rates of silanes' and aluminium alkyls' eliminations at high pressure, the rates were off by a mean factor of 18.1 in ωB97M-V, 19.8 in PBE0-D3(BJ) and 86.0 in r²SCAN-D4. As free-energy barriers, in ωB97M-V, 8 differences between them of over 0.2 eV (0.68 on average) were 29% off, and 100% had the right sign. So ωB97M-V missed our pass mark (tenfold, with differences under 50% off and 85% right in sign). No transition metal's rate was checked, nor the slowing at low pressure.", "searched": {"starts_of_the_molecule": 42, "channels_ranked_by_the_learned_potential": 3, "saddles_sought": 0, "saddles_that_it_found": 0}, "channels": [{"reaction": "WOI2 → WOI + I", "how": "a ligand leaves the metal", "products_less_the_molecule": {"enthalpy_at_298_K_kJ_per_mol": {"ωB97M-V": 309.4, "PBE0-D3(BJ)": 320.3, "r²SCAN-D4": 322.5, "ωB97M(2)": 326.3, "CCSD(T)": 319.4}, "agreement": "They agree on its sign, and span 17 kJ/mol, or 5% of ωB97M-V's.", "the_same_in_plane_waves": {"rev-vdW-DF2": 327.6, "r²SCAN+rVV10": 324.8, "optB88-vdW": 324.7, "RPBE": 298.1}, "spin–orbit_shift_within_those_kJ_per_mol (self-consistent two-component PBE0's)": -29.4, "PBE0-D3(BJ)_entropy_at_298_K_and_1_bar_J_per_mol_K": 132}, "ceiling_on_the_forward_rate_at_300_°C": {"log10_per_s_in_100_Pa_of_N2": {"ωB97M-V": -15.1, "PBE0-D3(BJ)": -16.0, "r²SCAN-D4": -16.2, "ωB97M(2)": -16.5, "CCSD(T)": -15.9}, "in_ωB97M-V": {"at_high_pressure": {"log10_per_s": -11.6, "Arrhenius_energy_kJ_per_mol": 309, "log10_of_the_prefactor_per_s": 16.6}, "log10_of_the_share_of_10_Pa_of_this_reactant_that_this_step_alone_would_split_at_equilibrium": -8.6}}}, {"reaction": "WOI2 → WI2 + O", "how": "a ligand leaves the metal", "products_less_the_molecule": {"enthalpy_at_298_K_kJ_per_mol": {"ωB97M-V": 720.8, "PBE0-D3(BJ)": 712.7, "r²SCAN-D4": 744.5, "ωB97M(2)": 755.1, "CCSD(T)": 737.7}, "agreement": "They agree on its sign, and span 42 kJ/mol, or 6% of ωB97M-V's.", "the_same_in_plane_waves": {"rev-vdW-DF2": 794.3, "r²SCAN+rVV10": 746.4, "optB88-vdW": 783.6, "RPBE": 743.3}, "spin–orbit_shift_within_those_kJ_per_mol (self-consistent two-component PBE0's)": -1.8, "PBE0-D3(BJ)_entropy_at_298_K_and_1_bar_J_per_mol_K": 139}, "ceiling_on_the_forward_rate_at_300_°C": {"log10_per_s_in_100_Pa_of_N2": {"ωB97M-V": -50.6, "PBE0-D3(BJ)": -49.9, "r²SCAN-D4": -52.7, "ωB97M(2)": -53.6, "CCSD(T)": -52.1}, "in_ωB97M-V": {"at_high_pressure": {"log10_per_s": -48.3, "Arrhenius_energy_kJ_per_mol": 721, "log10_of_the_prefactor_per_s": 17.3}, "log10_of_the_share_of_10_Pa_of_this_reactant_that_this_step_alone_would_split_at_equilibrium": -27.1}}}], "these_channels_together": {"conditions": "10 Pa of the vapour in 100 Pa of N2. In ωB97M-V at 300 °C the fastest is WOI2 → WOI + I, which has only a ceiling. It's for single molecules, with no oligomer counted.", "fastest_of_them_at_300_°C": "the same in every method", "log10_of_the_ceiling_on_the_forward_rate_per_s": {"100 °C": {"ωB97M-V": -29.5, "PBE0-D3(BJ)": -30.9, "r²SCAN-D4": -31.2, "ωB97M(2)": -31.7, "CCSD(T)": -30.8}, "200 °C": {"ωB97M-V": -20.7, "PBE0-D3(BJ)": -21.8, "r²SCAN-D4": -22.0, "ωB97M(2)": -22.4, "CCSD(T)": -21.7}, "300 °C": {"ωB97M-V": -15.1, "PBE0-D3(BJ)": -16.0, "r²SCAN-D4": -16.2, "ωB97M(2)": -16.5, "CCSD(T)": -15.9}, "400 °C": {"ωB97M-V": -11.1, "PBE0-D3(BJ)": -11.9, "r²SCAN-D4": -12.1, "ωB97M(2)": -12.3, "CCSD(T)": -11.8}}, "spread_across_methods_in_powers_of_ten": {"100 °C": 2.2, "200 °C": 1.7, "300 °C": 1.4, "400 °C": 1.2}, "°C_at_which_the_ceiling_on_the_forward_rate_reaches_0.01_per_s": {"ωB97M-V": "over 800", "PBE0-D3(BJ)": "over 800", "r²SCAN-D4": "over 800", "ωB97M(2)": "over 800", "CCSD(T)": "over 800"}, "°C_at_which_WOI2 → WOI + I_alone_would_split_1%_of_10_Pa_of_its_reactant_at_equilibrium": {"ωB97M-V": 790, "PBE0-D3(BJ)": "over 800", "r²SCAN-D4": "over 800", "ωB97M(2)": "over 800", "CCSD(T)": "over 800"}}, "species": [{"species": "WOI2", "spin_in_ωB97M-V": "triplet", "spins_relaxed_in_DFT": ["singlet", "triplet"], "other_low_spins'_electronic_energies_over_it_kJ_per_mol": {"broken-symmetry singlet": {"ωB97M-V": 16.0, "PBE0-D3(BJ)": 22.2, "r²SCAN-D4": 9.3, "ωB97M(2)": 15.8}}, "in_PBE0-D3(BJ)": {"ligands": [{"ligand": "I", "count": 2, "distances_Å": {"W–I": [2.607]}, "summed_bond_order": 0.95, "intrinsic_charge_e": -0.3}, {"ligand": "O", "count": 1, "distances_Å": {"W–O": [1.667]}, "summed_bond_order": 2.05, "intrinsic_charge_e": -0.46}], "centre's_charge_e": {"intrinsic": 1.06, "Bader": 1.69}, "dipole_moment_D": 1.02, "highest_filled_level_eV": -6.63, "orbital_gap_eV": 3.38, "zero_point_energy_kJ_per_mol": 10.8, "entropy_at_298_K_J_per_mol_K": 377, "atoms_Å": "W 0.000 0.000 0.000; I 0.615 1.179 2.242; I -2.414 -0.163 -0.971; O 1.235 -0.701 -0.872"}}, {"species": "WOI", "spin_in_ωB97M-V": "quartet", "spins_relaxed_in_DFT": ["doublet", "quartet"], "other_low_spins'_electronic_energies_over_it_kJ_per_mol": {"broken-symmetry doublet": {"ωB97M-V": 48.2, "PBE0-D3(BJ)": 56.3, "r²SCAN-D4": 37.5, "ωB97M(2)": 54.2}}, "in_PBE0-D3(BJ)": {"ligands": [{"ligand": "I", "count": 1, "distances_Å": {"W–I": [2.642]}, "summed_bond_order": 0.88, "intrinsic_charge_e": -0.41}, {"ligand": "O", "count": 1, "distances_Å": {"W–O": [1.678]}, "summed_bond_order": 2.07, "intrinsic_charge_e": -0.51}], "centre's_charge_e": {"intrinsic": 0.92, "Bader": 1.38}, "atoms_Å": "W 0.000 0.000 0.000; I 1.594 1.356 1.613; O -0.350 -1.596 -0.384"}}, {"species": "I", "spin_in_ωB97M-V": "doublet"}, {"species": "WI2", "spin_in_ωB97M-V": "quintet", "spins_relaxed_in_DFT": ["singlet", "triplet", "quintet"], "other_low_spins'_electronic_energies_over_it_kJ_per_mol": {"broken-symmetry triplet": {"ωB97M-V": 52.3, "PBE0-D3(BJ)": 71.8, "r²SCAN-D4": 61.7, "ωB97M(2)": 55.9}}, "in_PBE0-D3(BJ)": {"ligands": [{"ligand": "I", "count": 2, "distances_Å": {"W–I": [2.595]}, "summed_bond_order": 1.02, "intrinsic_charge_e": -0.3}], "centre's_charge_e": {"intrinsic": 0.59, "Bader": 0.88}, "atoms_Å": "W 0.000 0.000 0.000; I 1.803 1.577 0.999; I -1.775 -0.257 -1.876"}}, {"species": "O", "spin_in_ωB97M-V": "triplet", "other_low_spins'_electronic_energies_over_it_kJ_per_mol": {"broken-symmetry singlet": {"ωB97M-V": 85.8, "PBE0-D3(BJ)": 72.3, "r²SCAN-D4": 61.5, "ωB97M(2)": 87.5}}}], "relaxed_again_in_plane_waves": {"method": "From the same search, relaxed in rev-vdW-DF2 with the spin held, and with vibrations by finite differences. Its entropy is harmonic, at 1 bar, with softer modes raised to 50 cm⁻¹.", "species": [{"species": "WOI2", "in_rev-vdW-DF2": {"spin": "triplet", "entropy_at_298_K_J_per_mol_K": 386, "wavenumbers_cm⁻¹_(imaginary_as_negative)": "50 72 155 185 243 1011"}, "other_low_spins'_electronic_energies_over_it_kJ_per_mol": {"singlet": {"rev-vdW-DF2": 11.3, "r²SCAN+rVV10": 9.9, "optB88-vdW": 10.6, "RPBE": 20.1}}, "the_singlet_was_relaxed_as_a_closed_shell_and_its_energy_has_opposed_spins_in": ["rev-vdW-DF2", "r²SCAN+rVV10", "optB88-vdW", "RPBE"]}]}, "run_times": ["search over shapes, conformers and spins, with the learned potential OrbMol-v2, 3 runs (3 to 4 atoms): 19 to 24 s each on 4 vCPUs (AMD EPYC).", "rev-vdW-DF2 relaxations and vibrations in plane waves, in the DFT code (4 atoms): 1,773 s on 8 vCPUs (AMD EPYC).", "single points in four functionals in plane waves, in the DFT code, 8 runs (1 to 4 atoms): 57 to 297 s each on 8 vCPUs (AMD EPYC).", "PBE0-D3(BJ) relaxations and vibrations, in the DFT code, 5 runs (1 to 4 atoms): 7 to 8,299 s each on 4 vCPUs (AMD EPYC).", "single points in four functionals, with PBE0's charges and bond orders, in the DFT code, 9 runs (1 to 4 atoms): 4 to 563 s each on 4 vCPUs (AMD EPYC).", "survey of the ways to fall apart, with the learned potential OrbMol-v2 (4 atoms): 24 s on 4 vCPUs (AMD EPYC).", "PBE0 single points without and with spin–orbit coupling, in the DFT code, 5 runs (1 to 4 atoms): 5 to 61 s each on 4 vCPUs (AMD EPYC).", "CCSD(T) in a triple-zeta basis, and MP2 in a quadruple-zeta one, in the DFT code, 2 runs (3 to 4 atoms): 126 to 215 s each on 16 vCPUs (AMD EPYC).", "CCSD(T) in a triple-zeta basis, and MP2 in a quadruple-zeta one, in the DFT code (3 atoms): 68 s on 8 vCPUs (AMD EPYC).", "CCSD(T) in a triple-zeta basis, and MP2 in a quadruple-zeta one, in the DFT code, 2 runs (1 atoms): 3 to 5 s each on 4 vCPUs (AMD EPYC)."]}